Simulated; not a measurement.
{"formula": "AgInO(SeO4)", "space_group": "C2/c", "property": "dielectric response", "method": {"name": "r²SCAN perturbation theory, at 0 K", "program": "dft"}, "notes": ["In our tests on crystals that have gaps under 1.5 eV and no Pb or Bi, the electronic permittivity was up to 40% off.", "The indices and the reflectance, at normal incidence, hold well below the gap and above the vibrations, and the polarisability is by Clausius and Mossotti's relation. A single permittivity is a mean over directions, and the single index and the reflectance follow from the mean electronic permittivity. The principal indices are listed lowest first, and the birefringence is their spread.", "Tensors have x along a and y in the plane of a and b, and a Born tensor is that of the atom at its site's listed position, with a row for each direction of the field. An element's sites are numbered in the structure's order.", "The listed frequencies are harmonic, at Γ and transverse, with each degenerate set given once, and a negative one is imaginary. Stability away from Γ wasn't calculated.", "The remaining notes are on the crystal's structure and ground state.", "r²SCAN puts Cu's and Ag's filled d levels too high, so such a compound's gap is typically 0.8 to 1.5 eV too narrow, and can close."], "caution": "Some of these results are doubtful; see the notes after them.", "structure": {"cell": {"a": 7.292, "b": 9.23, "c": 7.339, "beta": 114.29}, "sites": [["Ag", "4e", 0, 0.3261, 0.25], ["In", "4a", 0, 0, 0], ["Se", "4e", 0, 0.6719, 0.25], ["O", "4e", 0, 0.0844, 0.25], ["O", "8f", 0.1031, 0.2256, 0.6331], ["O", "8f", 0.1683, 0.436, 0.9147]], "relaxed_in": "r²SCAN", "starting_structure": "a calculated one from the Alexandria database"}, "values": {"static_permittivity": null, "electronic_permittivity": 3.75, "ionic_permittivity": null, "refractive_index": 1.94, "principal_refractive_indices": [1.901, 1.935, 1.974], "birefringence": 0.073, "reflectance_below_the_gap": 0.102, "electronic_polarisability_Å3_per_formula_unit": 12.9, "static_permittivity_tensor": null, "electronic_permittivity_tensor": [[3.63, 0, -0.04], [0, 3.9, 0], [-0.04, 0, 3.73]], "born_charges_e": [{"site": "Ag", "mean": 1.3, "tensor": [[1.13, 0, -0.04], [0, 1.62, 0], [-0.04, 0, 1.15]]}, {"site": "In", "mean": 3.45, "tensor": [[3.31, 0.35, -0.23], [0.3, 3.45, -0.07], [0.31, 0.1, 3.58]]}, {"site": "Se", "mean": 3.54, "tensor": [[3.34, 0, 0.15], [0, 3.9, 0], [-0.63, 0, 3.38]]}, {"site": "O1", "mean": -1.79, "tensor": [[-1.41, 0, 0.49], [0, -1.7, 0], [0.39, 0, -2.27]]}, {"site": "O2", "mean": -1.63, "tensor": [[-1.45, 0.46, 0.4], [0.41, -1.96, -0.59], [0.43, -0.49, -1.48]]}, {"site": "O3", "mean": -1.62, "tensor": [[-1.74, -0.49, -0.58], [-0.41, -1.68, -0.36], [-0.44, -0.37, -1.45]]}], "infrared_active_frequencies_cm-1": [46, 59, 86, 88, 116, 128, 132, 144, 151, 188, 199, 227, 251, 330, 359, 369, 394, 428, 485, 737, 818, 818, 831, 832], "permittivity_that_each_adds": null, "other_optical_frequencies_cm-1": [-39, 49, 65, 99, 104, 131, 147, 185, 200, 215, 301, 356, 390, 400, 427, 452, 671, 813, 822, 823, 863], "highest_polar_longitudinal_frequency_cm-1": 885}, "ground_state": {"method": "r²SCAN", "program": "dft", "energy_above_hull_meV_per_atom": 47, "magnetic_order": "none"}, "notes_on_the_results": {"notes": ["The least direct gap is only 1.27 eV in r²SCAN, whose gaps are usually too narrow, so the electronic permittivity and the figures that grow with it may be too large. In our tests r²SCAN's ε∞ was 7% above measurement in GaAs, but 29% in Cu₂O, whose band edge has d states.", "The static permittivity is too unsure to count as a result. A vibration at Γ is imaginary, at 39i cm⁻¹, so in r²SCAN the crystal would distort, unless zero-point motion or heat holds it. The ions' response holds only at a minimum. Moving the atoms along the vibration at 39i cm⁻¹ would lower the space group to P-1. As calculated, the static permittivity would be 9.25 along b, and from 8.72 to 15.3 in the plane of a and c, with a mean of 11.1.", "The lowest optical vibration's kinetic energy is 66% O, 18% Ag and 16% Se, and the highest one's 82% O and 18% Se.", "By site, the lowest vibration's kinetic energy is 51% O3, 18% Ag, 16% Se and 12% O2.", "The structure's symmetry forbids piezoelectricity."], "on_the_method": {"known_error": "In our tests against measurements, in r²SCAN, electronic permittivities under 5, in transition metals' compounds, were typically 10% off (4 crystals)."}}, "run_times": {"this_property": ["r²SCAN DFPT Γ-point phonons, permittivity and Born charges with their ground state (16 atoms, 96 k-points, further k-points of its own for the field's response): 2.9 min on 16 vCPUs (Intel Xeon)."]}}